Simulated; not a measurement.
{"formula": "Ti2MnB2", "space_group": "P4/mbm", "property": "optical response and colour of a metal", "method": {"name": "r²SCAN", "program": "dft", "known_error": "In our tests on 21 metals, its reflectance near 633 nm missed the measured one by 4 percentage points in the median, but by 19 to 28 in copper, TiN and AuAl₂, and in an earlier test by 38 in VN."}, "notes": ["The spectrum is that of independent particles, without local fields or spin–orbit coupling. The free electrons' damping isn't calculated, but taken as 0.1 eV. The transitions between bands are smeared by 0.1 eV, and their lifetimes, which would smooth peaks and dips, are left out.", "A reflectance is a flat surface's at normal incidence, and the colour is that of its mirror reflection in daylight. They and ε are means over polarisations. The film is free-standing and has that mean ε, and the sunlight is AM1.5G. The sphere is far smaller than the wavelength, and a value for a range is a mean over photon energy. The dip is the lowest clear local minimum from 390 to 750 nm, and its place is only rough.", "The lowest plasmon is taken as the first energy at which ε₁ rises through zero with an ε₂ under 2, or under 5 if that zero is sharp. The strongest peak of energy loss can lie far higher. Over 8 eV ε₁ often grazes zero, so the plasmon can be many eV wide, and another zero could have counted. Its energy hasn't been tested against measurement."], "structure": {"cell": {"a": 5.752, "c": 3.123}, "sites": [["Ti", "4g", 0.1828, 0.6828, 0], ["Mn", "2b", 0, 0, 0.5], ["B", "4h", 0.3907, 0.8907, 0.5]], "relaxed_in": "r²SCAN", "starting_structure": "a calculated one, made by putting other elements into a structure from the Materials Project or the Crystallography Open Database and relaxing it with the learned potential PET-OMat"}, "values": {"unscreened_plasma_energy_of_free_electrons_eV": 3.33, "least_unscreened_plasma_energy_over_polarisations_eV": 2.54, "polarisation_of_plasmon_and_onset": "along c", "lowest_plasmon_eV": 12.4, "interband_onset_eV": null, "reflectance_percent": {"450 nm": 58, "550 nm": 55, "633 nm": 53, "650 nm": 53}, "permittivity_at_633_nm": {"ε1": 14, "ε2": 26}, "dip_in_reflectance": {"wavelength_nm": 740, "reflectance_percent": 50}, "interband_ε2": {"0.5 eV": 45, "0.75 eV": 34, "1 eV": 28, "1.25 eV": 22, "1.5 eV": 24, "2 eV": 26, "3 eV": 18, "5 eV": 9.9}, "colour_CIELAB": {"L*": 79, "a*": -2, "b*": -1, "C*": 3}, "sunlight_absorbed_by_an_opaque_piece_percent": 45, "daylight_through_a_10_nm_film_percent": 15, "width_of_hyperbolic_range_eV": 0.0, "absorption_of_a_small_sphere_in_water_um2_per_um3": {"400 to 700 nm": 9.8, "700 to 1350 nm": 4.4}, "mean_interband_ε2_from_800_to_2500_nm": 30}, "ground_state": {"method": "r²SCAN", "program": "dft", "energy_above_hull_meV_per_atom": 0, "magnetic_order": "none"}, "notes_on_the_results": {"notes": ["The free electrons' plasma energy is 3.33 eV (2.5 across c and 4.5 along c). The plasmon is given for light polarised along c, where the crystal conducts best. That polarisation's ε₁ first rises through zero at 1.22 eV, but with an ε₂ of 18 that is too damped to count as a plasmon. The lowest zero that is sharp, or has little loss, is the plasmon at 12.40 eV.", "Up to 8 eV, the mean ε₂ of the transitions between bands has a local peak of 31 at 2.4 eV. For light polarised along c, the ε₂ of the transitions between bands is already over 1 at 0.3 eV, the lowest energy that is looked at, so no onset is given. A clear window, in which it stays under 1 just above the plasmon, is looked for only where the plasmon lies under 5 eV.", "The absorption of a small sphere of it in water has no strong, clear peak between 0.5 and 5 eV, but rises to 54 μm² per μm³ by 5 eV. The sphere's plasmon needs ε₁ near −3.5 and a small ε₂.", "From 0.33 eV to 1.21 eV, ε₁ is negative for one polarisation and positive for another, and that is the widest of several such stretches. But to count as hyperbolic it has to be larger in size than ε₂ in both, and no such range is 0.05 eV wide. Within that stretch it comes nearest at 0.76 eV, where ε is 20 + 36i across c and −28 + 36i along c."]}, "run_times": {"this_property": ["r²SCAN single point with independent-particle optics (10 atoms, 576 k-points, 66 empty bands, k·p interpolation between the k-points): 8.7 min on 4 vCPUs (AMD EPYC)."]}}